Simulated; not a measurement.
{"formula": "YFeSi3", "space_group": "I4mm", "property": "magnetic ground state among collinear orders", "method": {"name": "r²SCAN", "program": "dft", "known_error": "On metals of V to Ni other than oxides and halides in our tests, it told rightly whether a magnet has a net moment or is an antiferromagnet in 82 of 96, made strong magnets' net moments 14% too large on average, and gave moments to 13 of 22 that have no magnetic order. Its competing phases and elements may have used any of our builds. Put on one zero, their energies agreed within 0.13 meV per atom in nine of ten, but about one magnetic run in fifty ended in another state."}, "notes": ["r²SCAN puts the magnetic metals Cr, Fe and Co too low in energy beside many of their compounds, so one that has been made can seem unstable, most of all where that element is among its competing phases."], "caution": "Some of these results are doubtful; see the notes after them.", "structure": {"cell": {"a": 4.033, "c": 9.622}, "sites": [["Y", "2a", 0, 0, 0], ["Fe", "2a", 0, 0, 0.3416], ["Si", "2a", 0, 0, 0.5689], ["Si", "4b", 0, 0.5, 0.2432]], "relaxed_in": "r²SCAN", "starting_structure": "a calculated one from the Alexandria database"}, "values": {"magnetic_order": "none", "kind_of_order_is_decided_in_this_method": true, "net_moment_μB_per_formula_unit": 0.0}, "ground_state": {"method": "r²SCAN", "program": "dft", "energy_above_hull_meV_per_atom": 51}, "notes_on_the_results": {"notes": ["Learned potentials relaxed some other structures of this formula and put them higher, and DFT didn't calculate them, so one may still be lower.", "No lower state came from starting with parallel or opposed spins."]}}